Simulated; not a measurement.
{"formula": "SrInF5", "space_group": "C2/c", "property": "effective masses", "method": {"name": "r²SCAN without spin–orbit coupling or phonons, as the bare bands' conductivity masses, averaged over each edge's carriers at 300 K", "program": "The DFT code and BoltzTraP2 26.3.1", "known_error": "We have no test on bands as narrow as its holes', whose masses depend strongly on the functional, and whose real carriers often hop as small polarons, while in our tests the electrons' masses of 12 semiconductors were 8% off HSE06's."}, "notes": ["A carrier's mass is the harmonic mean over directions.", "The distance to the next band is the least at one k-point, among the states within 0.1 eV of the edge.", "The remaining notes are on the crystal's structure and ground state.", "The gap of a halide in r²SCAN is typically 25 to 35% too narrow, by our tests."], "values": {"electron_mass_mₑ": 0.58, "electron_masses_by_direction_mₑ": {"at 20° from [101]": 0.54, "at 6° from [10−1]": 0.56, "along b": 0.64}, "electron_density_of_states_mass_mₑ": 0.57, "effective_density_of_conduction_states_at_300_K_per_cm3": 1.1e+19, "conduction_bottom_at": "Γ", "distance_to_the_next_conduction_band_eV": 1.89, "hole_mass_mₑ": 4.8, "hole_masses_by_direction_mₑ": {"at 23° from [10−1]": 2.1, "at 9° from [101]": 10, "along b": 21}, "hole_density_of_states_mass_mₑ": 5.2, "effective_density_of_valence_states_at_300_K_per_cm3": 3e+20, "valence_top_at": "Γ", "distance_to_the_next_valence_band_eV": 0.07}, "structure": {"cell": {"a": 4.264, "b": 15.231, "c": 5.497, "beta": 92.7}, "sites": [["Sr", "4e", 0, 0.1726, 0.25], ["In", "4e", 0, 0.4244, 0.25], ["F", "4e", 0, 0.8763, 0.25], ["F", "8f", 0.0095, 0.3139, 0.0044], ["F", "8f", 0.2346, 0.4658, 0.5988]], "relaxed_in": "r²SCAN", "starting_structure": "a calculated one, made by putting other elements into a structure from the Materials Project or the Crystallography Open Database and relaxing it with the learned potential PET-OMat"}, "ground_state": {"method": "r²SCAN", "program": "dft", "energy_above_hull_meV_per_atom": 0, "magnetic_order": "none"}, "run_times": {"this_property": ["r²SCAN single point with band energies, 5 runs (14 atoms, 60 k-points): from 9 s (bands at 103 k-points) to 18 s (bands at 320 k-points) on 16 vCPUs (AMD EPYC), summing to 58 s.", "BoltzTraP2, band interpolation and Boltzmann transport (14 atoms, 8 bands, 523 irreducible k-points): 7 s on 4 vCPUs (AMD EPYC).", "Together these used 16 vCPU-minutes."]}}